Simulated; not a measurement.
{"formula": "La2CoRu3", "space_group": "R-3m", "property": "relaxed structure and formation energy", "method": {"name": "r²SCAN", "program": "dft", "known_error": "On magnetic metals in our tests, it missed measured formation enthalpies by 0.08 eV per atom and volumes by 2% on average. Its competing phases and elements may have used any of our builds. Put on one zero, their energies agreed within 0.13 meV per atom in nine of ten, but about one magnetic run in fifty ended in another state."}, "notes": ["A learned potential took the relaxation's first steps, and DFT finished it. No distortion of lower symmetry was looked for, except any that an order of spins or orbitals brings, so the crystal may be unstable against one.", "The hull is built from a list of measured and predicted phases of these elements, in the same method. Most of those were relaxed by a learned potential and then loosely by DFT, which in a few left the potential's cell as it was.", "In our tests the cohesive energies of 22 transition metals missed by 0.4 eV per atom on average, and a compound carries its elements' errors in proportion.", "The states at the Fermi level are averaged over about 0.1 eV.", "The formation energy is relative to double hcp La, ferromagnetic fcc Co (lower in r²SCAN than its usual form) and hcp Ru.", "Our list of phases has no other structure of this formula, so none was compared.", "r²SCAN puts the magnetic metals Cr, Fe and Co too low in energy beside many of their compounds, so one that has been made can seem unstable, most of all where that element is among its competing phases. In our tests, the formation energies of CoSb, Co₂P, Zr₂Co, HfCo₂, FeGe, FeSi and Cr₃Si lay about 0.1 to 0.2 eV per atom above measured ones, but those of Pt's alloys with Cr or Fe (CrPt₃, FePt, FePt₃ and Fe₃Pt) lay about as far below.", "r²SCAN can give a metal moments that are too large, or that the real one lacks, and can choose the wrong order."], "caution": "Some of these results are doubtful; see the notes after them.", "structure": {"cell": {"a": 5.393, "c": 13.159}, "sites": [["La", "6c", 0, 0, 0.3769], ["Co", "3a", 0, 0, 0], ["Ru", "9d", 0.5, 0, 0.5]], "relaxed_in": "r²SCAN", "before_relaxation": {"source": "a calculated one from the Alexandria database", "space_group": "R-3m", "cell": {"a": 5.391, "c": 13.227}, "sites": [["La", "6c", 0, 0, 0.3761], ["Co", "3a", 0, 0, 0], ["Ru", "9d", 0.5, 0, 0.5]]}}, "values": {"formation_energy_eV_per_atom": -0.096, "energy_above_hull_meV_per_atom": 66, "cohesive_energy_eV_per_atom": 5.34, "band_gap_eV": 0.0, "states_at_fermi_level_per_eV_per_atom": 0.76, "unenhanced_sommerfeld_coefficient_mJ_per_K2_per_mol_of_atoms": 1.79, "density_g_per_cm3": 9.62, "volume_Å3_per_atom": 18.41, "magnetic_order": "ferromagnetic", "kind_of_order_is_decided_in_this_method": true, "net_moment_μB_per_formula_unit": 0.84, "dimensions_of_bonding": 3, "is_polar": false, "nearest_neighbours_Å": {"Co–Ru": 2.69, "La–Ru": 3.15}, "neighbours": {"La": "9 Ru (6 at 3.15 and 3 at 3.17 Å), 3 Co at 3.17 Å and 4 La (1 at 3.24 and 3 at 3.32 Å)", "Co": "6 Ru at 2.69 Å and 6 La at 3.17 Å [icosahedron]", "Ru": "2 Co at 2.69 Å, 4 Ru at 2.70 Å and 6 La (4 at 3.15 and 2 at 3.17 Å) [icosahedron]"}, "lowest_mixture_of_other_formulas": [{"formula": "LaRu", "space_group": "P6_3/mmc", "share_of_atoms": 0.667, "formation_energy_eV_per_atom": -0.244, "structure_is_from": "OQMD"}, {"formula": "Co", "share_of_atoms": 0.167}, {"formula": "Ru", "share_of_atoms": 0.167}], "energy_above_that_mixture_meV_per_atom": 66}, "notes_on_the_results": {"notes": ["In a separate calculation of its elastic constants at 0 K, a strain lowered the structure's energy, so it came out mechanically unstable. These values are for it undistorted.", "The relaxed crystal is itself among the listed phases, one built by analogy with a form of Y₂CoRu₃."]}, "run_times": {"relaxation_and_ground_state": ["The learned potential PET-OMat, first guess at the structure, which DFT may not use (6 atoms): 10 s on 4 vCPUs (AMD EPYC).", "r²SCAN single point, 9 runs: from 7 s (6 atoms, 7×7×7 k-mesh, light settings) to 34 s (6 atoms, 1,024 k-points, spin-polarised) on 4 vCPUs (AMD EPYC), summing to 2.7 min.", "r²SCAN single point, 5 runs (spin-polarised): from 19 s (12 atoms, 216 k-points, light settings) to 1.8 min (24 atoms, 256 k-points) on 16 vCPUs (AMD EPYC), summing to 3.8 min.", "r²SCAN relaxation, 4 runs (spin-polarised): from 14 s (6 atoms, 7×7×7 k-mesh, 5 steps) to 6.7 min (24 atoms, 256 k-points, 11 steps) on 16 vCPUs (AMD EPYC), summing to 8.3 min.", "r²SCAN single point with band energies (6 atoms, 1,024 k-points, bands at 189 k-points, spin-polarised): 16 s on 16 vCPUs (AMD EPYC).", "Together these used 3.5 vCPU-hours."]}}